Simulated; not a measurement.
{"formula": "Ba2CuGa5", "space_group": "Cmcm", "property": "relaxed structure and formation energy", "method": {"name": "r²SCAN", "program": "dft", "known_error": "On alloys and other crystals with few anions or none in our tests, it missed measured formation enthalpies by 0.05 eV per atom and volumes by 1.5% on average. Its competing phases and elements may have used any of our builds. Put on one zero, their energies agreed within 0.13 meV per atom in nine of ten, but about one magnetic run in fifty ended in another state."}, "notes": ["The hull is built from a list of measured and predicted phases of these elements, in the same method. Most of those were relaxed by a learned potential and then loosely by DFT, which in a few left the potential's cell as it was.", "In our tests the cohesive energies of 22 transition metals missed by 0.4 eV per atom on average, and a compound carries its elements' errors in proportion.", "The states at the Fermi level are averaged over about 0.1 eV.", "A label such as Ba1 counts that element's sites, in the structure's order.", "The formation energy is relative to bcc Ba, fcc Cu and α-Ga.", "Our list of phases has no other structure of this formula, so none was compared."], "caution": "Some of these results are doubtful; see the notes after them.", "values": {"formation_energy_eV_per_atom": -0.39, "energy_above_hull_meV_per_atom": 97, "cohesive_energy_eV_per_atom": 3.16, "band_gap_eV": 0.0, "states_at_fermi_level_per_eV_per_atom": 0.39, "unenhanced_sommerfeld_coefficient_mJ_per_K2_per_mol_of_atoms": 0.92, "density_g_per_cm3": 5.71, "volume_Å3_per_atom": 24.95, "magnetic_order": "none", "dimensions_of_bonding": 3, "is_polar": false, "nearest_neighbours_Å": {"Cu–Ga": 2.47, "Ga–Ga": 2.49, "Ba–Ga": 3.42}, "neighbours": {"Ba1": "10 Ga (4 at 3.42, 2 at 3.43 and 4 at 3.49 Å) and 4 Cu at 3.47 Å", "Ba2": "12 Ga at 3.48 to 3.88 Å and 2 Cu at 3.62 Å", "Cu": "3 Ga (2 at 2.47 and 1 at 2.90 Å, the nearest two 123° apart) and 6 Ba (4 at 3.47 and 2 at 3.62 Å)", "Ga1": "6 Ga (2 at 2.66 and 4 at 3.09 Å), 1 Cu at 2.90 Å and 4 Ba at 3.49 Å", "Ga2": "5 Ga (1 at 2.49, 2 at 2.55 and 2 at 3.09 Å) and 4 Ba (1 at 3.43, 2 at 3.48 and 1 at 3.49 Å)", "Ga3": "1 Cu at 2.47 Å, 3 Ga (2 at 2.55 and 1 at 2.66 Å) and 5 Ba (2 at 3.42, 2 at 3.52 and 1 at 3.88 Å)"}, "lowest_mixture_of_other_formulas": [{"formula": "BaGa2", "space_group": "P6/mmm", "share_of_atoms": 0.469, "formation_energy_eV_per_atom": -0.577, "structure_is_from": "the Materials Project"}, {"formula": "BaCu2Ga3", "space_group": "Cmcm", "share_of_atoms": 0.375, "formation_energy_eV_per_atom": -0.367, "structure_is_from": "OQMD"}, {"formula": "BaGa4", "space_group": "I4/mmm", "share_of_atoms": 0.156, "formation_energy_eV_per_atom": -0.509, "structure_is_from": "the Materials Project"}], "energy_above_that_mixture_meV_per_atom": 97}, "structure": {"cell": {"a": 4.375, "b": 19.974, "c": 9.136}, "sites": [["Ba", "4a", 0, 0, 0], ["Ba", "4c", 0, 0.2162, 0.25], ["Cu", "4c", 0, 0.5717, 0.25], ["Ga", "4c", 0, 0.4264, 0.25], ["Ga", "8f", 0, 0.1634, 0.6137], ["Ga", "8f", 0, 0.3687, 0.5125]], "relaxed_in": "r²SCAN", "before_relaxation": {"source": "a calculated one from the Alexandria database", "space_group": "Cmcm", "cell": {"a": 4.653, "b": 17.962, "c": 9.391}, "sites": [["Ba", "4a", 0, 0, 0], ["Ba", "4c", 0, 0.2068, 0.25], ["Cu", "4c", 0, 0.5656, 0.25], ["Ga", "4c", 0, 0.4195, 0.25], ["Ga", "8f", 0, 0.1837, 0.6084], ["Ga", "8f", 0, 0.3568, 0.5168]]}}, "notes_on_the_results": {"notes": ["DFT reaches this structure both by itself and after a learned potential has taken the relaxation's first steps. No distortion of lower symmetry was looked for, except any that an order of spins or orbitals brings, so the crystal may be unstable against one.", "The crystal's relaxation moved far from the starting structure.", "No moments survive from a start with parallel spins."]}, "run_times": {"relaxation_and_ground_state": ["The learned potential PET-MAD, first guess at the structure, which DFT may not use (16 atoms): 12 s on 4 vCPUs (Intel Xeon).", "r²SCAN single point, 3 runs (16 atoms): from 23 s (80 k-points, light settings) to 33 s (24 k-points, spin-polarised) on 4 vCPUs (Intel Xeon), summing to 87 s.", "r²SCAN single point, 2 runs (16 atoms): 15 s (80 k-points, spin-polarised, light settings) and 18 s (240 k-points) on 16 vCPUs (Intel Xeon).", "r²SCAN relaxation, 4 runs (16 atoms): from 7 s (40 k-points, 4 steps) to 61 s (240 k-points, 5 steps) on 16 vCPUs, summing to 2.1 min.", "r²SCAN single point with band energies (16 atoms, 120 k-points, bands at 142 k-points): 37 s on 16 vCPUs (Intel Xeon).", "Together these used 60 vCPU-minutes."]}}